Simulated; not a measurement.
{"formula": "ZrSe2", "space_group": "P-3m1", "property": "point defect", "of": {"defect": "O on Se's site"}, "method": {"name": "DD-RSH-CAM supercell at one k-point, with the atoms held where r²SCAN+rVV10 left them after a search in PBEsol, and corrected for its size", "program": "VASP 6.6.1, with our DFT code for the band gap and the permittivities, and pydefect 0.10.1 for the correction", "known_error": "This sort of defect wasn't checked systematically, but donors' levels deeper than 0.1 eV were 0.4 eV from measured ones on average, and anion vacancies' 0.2 eV."}, "notes": ["Charges from +2 to −2 were calculated, in a supercell of 54 atoms whose images lie 11.4 Å apart. There, at one mean-value k-point, away from Γ, VASP relaxed twelve defect structures with PBEsol, and then, with r²SCAN+rVV10, the best at each charge that the defect held. A relaxation stops, often at its first step in the second functional, once it is predicted to gain under 4 meV more in the first or 8 meV in the second, and that gain is counted. One that runs out of steps may have up to 50 meV left. The size correction (after Kumagai and Oba) uses a static permittivity of 7 to 58 by axis.", "VASP then ran DD-RSH-CAM on one of the defect's structures and on the perfect cell, with the atoms held. Those are the states that were stable in r²SCAN or might become so, and the hybrid hasn't tested any other charge. The valence-band top is the perfect cell's highest level, moved by r²SCAN's step from its k-point to the true top, and the gap of 1.0 eV is DD-RSH-CAM's by our DFT code. DD-RSH-CAM's share of exact exchange falls from 100% at short range to 9% at long range, which is the inverse of the crystal's electronic permittivity, and is half way between at 0.4 Å. Where a band edge is made of d levels whose shell isn't full, DD-RSH-CAM's gap can be far too wide: by 1 to 3 eV in the monoxides from MnO to NiO (Liu et al., 2020, J. Phys.: Condens. Matter 32, 015502). In our tests it is 0.7 eV too wide in TiO₂, whose shell is empty, and in LiCoO₂, whose cobalt has no moment, it is 6.5 eV where HSE06 gives 4.2.", "An electron that might trap itself beside it wasn't sought. Only the nearest neighbours are listed, so longer bonds may be left out."], "caution": "The crystal's structure or ground state is in some doubt; see the notes after the results.", "values": {"host_band_gap_eV": 0.99, "stable_charges": [0], "transition_levels": []}, "structure": {"cell": {"a": 3.788, "c": 6.183}, "sites": [["Zr", "1a", 0, 0, 0], ["Se", "2d", "1/3", "2/3", 0.2537]], "relaxed_in": "r²SCAN+rVV10", "starting_structure": "a calculated one from the Materials Project"}, "ground_state": {"method": "r²SCAN+rVV10", "program": "our DFT code", "energy_above_hull_meV_per_atom": 0, "magnetic_order": "none"}, "notes_on_the_results": {"notes": ["The defect is neutral at every Fermi level, with no level found in the gap. No positive state was found to be stable in the gap. No negative state was found to be stable in the gap.", "Counting from the valence-band top, the study from r²SCAN+rVV10's energies, in HSE06's gap of 1.0 eV, has no level in the gap.", "At a charge of 0, it has 3 Zr at 2.13 Å, where Se had 3 Zr at 2.69 Å, and lies 0.9 Å off the site.", "The remaining notes are on the crystal's structure and ground state.", "At its size, the gap in r²SCAN+rVV10 is typically 20 to 40% too narrow, by our tests, and can be under half the real one."]}, "run_times": {"this_property": ["Our DFT code, r²SCAN DFPT permittivity and Born charges with their ground state (3 atoms, 320 k-points, 1,352-point k-mesh for the density and further k-points of its own for the field's response): 72 s on 4 vCPUs (Intel Xeon).", "Our DFT code, RPA@r²SCAN dielectric matrix at one q-point with its ground state (3 atoms, 9 k-points, 690 empty bands, 150 eV screening cutoff): 5 s on 4 vCPUs (Intel Xeon).", "Our DFT code, DD-RSH-CAM single point (3 atoms, 240 k-points): 16 s on 16 vCPUs (AMD EPYC).", "Our DFT code, DD-RSH-CAM's screened stand-in single point with band energies (3 atoms, 240 k-points, bands at 3 k-points): 32 s on 16 vCPUs (AMD EPYC).", "Our DFT code, r²SCAN single point, 2 runs (3 atoms): 5 s (144 k-points) and 7 s (576 k-points) on 4 vCPUs (Intel Xeon).", "Our DFT code, r²SCAN single point with band energies, 4 runs (3 atoms): from 4 s (320 k-points, bands at 12 k-points) to 9 s (320 k-points, bands at 33 k-points) on 4 vCPUs, summing to 25 s.", "Our DFT code, HSE06 single point with band energies (3 atoms, 240 k-points, bands at 3 k-points): 26 s on 16 vCPUs (AMD EPYC).", "Our DFT code, r²SCAN DFPT Γ-point phonons, permittivity and Born charges with their ground state (3 atoms, 320 k-points, 1,352-point k-mesh for the density and further k-points of its own for the field's response): 45 s on 4 vCPUs (AMD EPYC).", "pydefect, finite-size charge corrections, 11 runs: 2 to 3 s each on 4 vCPUs, summing to 28 s.", "Its runs, timed or not, include those on the perfect crystal, and the semilocal search for the defect's structures."]}}